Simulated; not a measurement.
{"formula": "C9H17NO3", "space_group": "P2_1", "property": "refractive index and optical absorption", "method": {"name": "r²SCAN+rVV10 by independent particles, moved to HSE06's gap, without excitons, local fields, phonons or spin–orbit coupling", "program": "dft", "known_error": "In our tests on three crystals of molecules or rare-gas atoms the refractive index was 6 to 9% too high, partly because their relaxed cells are denser than the measured ones."}, "notes": ["The onsets rest on HSE06's gap, which is too narrow in such crystals, and leave out excitons, which lower a real edge and so take back much of that error, or reverse it. In our two tests, that gap lay 0.3 and 0.4 eV above the measured edge of absorption.", "Coordinates of k are in the reciprocal axes of the conventional cell.", "The remaining notes are on the crystal's structure and ground state.", "In a crystal of molecules, the gap in r²SCAN+rVV10 was typically 35 to 45% narrower than by G₀W₀ in our tests."], "structure": {"cell": {"a": 5.818, "b": 10.959, "c": 7.608, "beta": 85.69}, "sites": [["C", "2a", -0.0176, 0, 0.1345], ["C", "2a", 0.1501, 0.0152, 0.651], ["C", "2a", 0.2125, 0.7019, 0.9132], ["C", "2a", 0.231, 0.5632, 0.9188], ["C", "2a", 0.3086, 0.1945, 0.479], ["C", "2a", 0.3598, 0.0974, 0.6145], ["C", "2a", 0.4189, 0.7652, 0.9888], ["C", "2a", 0.4323, 0.7313, 0.1803], ["C", "2a", 0.4323, 0.5212, 0.4526], ["H", "2a", -0.0014, 0.5694, 0.3], ["H", "2a", 0.1084, 0.9695, 0.5301], ["H", "2a", 0.0528, 0.7309, 0.9861], ["H", "2a", 0.0917, 0.8521, 0.2431], ["H", "2a", 0.1576, 0.2483, 0.5239], ["H", "2a", 0.1833, 0.9454, 0.7486], ["H", "2a", 0.2017, 0.7313, 0.7765], ["H", "2a", 0.2754, 0.1495, 0.3554], ["H", "2a", 0.2529, 0.5327, 0.054], ["H", "2a", 0.2996, 0.124, 0.8923], ["H", "2a", 0.382, 0.5302, 0.8392], ["H", "2a", 0.2854, 0.5792, 0.4923], ["H", "2a", 0.4553, 0.2557, 0.4558], ["H", "2a", 0.397, 0.8642, 0.9828], ["H", "2a", 0.4217, 0.2403, 0.0877], ["H", "2a", 0.382, 0.4582, 0.3508], ["H", "2a", 0.5237, -0.0333, 0.4346], ["O", "2a", 0.0588, 0.3965, 0.7822], ["O", "2a", 0.1774, 0.0401, 0.0991], ["O", "2a", 0.287, 0.7707, 0.2963], ["N", "2a", 0.4009, 0.1538, 0.7858]], "relaxed_in": "r²SCAN+rVV10", "starting_structure": "a measured one from the Crystallography Open Database"}, "values": {"refractive_index_at_long_wavelengths": 1.57, "electronic_permittivity": 2.48, "refractive_index_at_589_nm": 1.59, "refractive_index_at_589_nm_by_polarisation": {"at 7° from c": 1.57, "along b": 1.58, "nearly perpendicular to the bc plane": 1.61}, "birefringence_at_long_wavelengths": 0.041, "birefringence_at_589_nm": 0.044, "abbe_number": 62, "onset_of_direct_absorption_at_1_per_μm_eV": 6.57, "onset_above_band_gap_eV": 0.02, "onset_of_direct_absorption_at_10_per_μm_eV": 6.64, "direct_absorption_at_589_nm_per_μm": 0, "efficiency_of_an_ideal_solar_cell_0.5_μm_thick_by_direct_absorption_percent": 0.0}, "ground_state": {"method": "r²SCAN+rVV10", "program": "dft", "energy_above_hull_meV_per_atom": 79, "magnetic_order": "none"}, "notes_on_the_results": {"notes": ["Every transition is moved up by 1.18 eV, which makes the least direct gap 6.56 eV, as in HSE06. That is also its band gap, to within 0.02 eV.", "The transition across r²SCAN+rVV10's least direct gap, at the zone-boundary point k = (0.5, 0, 0), is weak: its Kane energy 2|p|²/m is 0.07 eV, as a mean over polarisations. The first transition at that point whose mean Kane energy is 1 eV or more lies 2.08 eV higher. But absorption is strong just above that gap, so the transition across the least direct gap doesn't describe the edge.", "Some polarisation reaches 1 per μm at 6.56 eV, and at 6.66 eV all of them do, a spread of 0.10 eV. The first polarisation lies along b and the last at 19° from c, 90° apart.", "Up to 14 eV, the mean ε₂, smoothed by 0.1 eV, has peaks of 0.84 at 6.8 eV, 1.2 at 7.2 eV and 1.4 at 8.0 eV.", "The remaining notes are on the crystal's structure and ground state.", "Its volume ends 8% smaller than in the measured structure from which it began. The calculation leaves out thermal and zero-point expansion."]}, "run_times": {"this_property": ["HSE06 single point with band energies (60 atoms, 12 k-points, bands at 7 k-points): 41 s on 16 vCPUs (Intel Xeon).", "r²SCAN+rVV10 single point with independent-particle optics (60 atoms, 36 k-points, 18-point k-mesh for the optics, 205 bands, k·p interpolation between the k-points): 57 s on 16 vCPUs (Intel Xeon).", "r²SCAN+rVV10 single point with independent-particle optics (60 atoms, 36 k-points, 1 k-point for the optics, 91 empty bands): 45 s on 16 vCPUs (Intel Xeon).", "Together these used 38 vCPU-minutes."]}}